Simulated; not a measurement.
{"property": "energy of a planar fault", "host": "ZnS", "host_structure": "zinc-blende", "fault": "intrinsic stacking fault on (1 1 1)", "condition": "2×10²⁰ free holes per cm³", "series": ["The intrinsic stacking fault on (1 1 1) in zinc-blende ZnS, by free carriers"], "definition": "The energy is the excess over the perfect crystal, for each unit of the fault's area. The carriers have a uniform background of opposite charge in place of dopants, in the neutral crystal's lattice. The smearing weakens their binding, and a deep level can draw only on the carriers of this short cell.", "method": "r²SCAN, with plane waves and PAW, in a periodic cell of 28 atoms with no vacuum, and one fault in its 44 Å. The stacking defines the structure, so none was searched for. The atoms and the cell relaxed along the normal, keeping the threefold symmetry. The plane waves faded out smoothly about a cutoff of 360 eV, with Gaussian smearing of 0.1 eV, and energies are taken to zero width. It was relaxed on 13×13×1 k-points, and its energy is on 27×27×2. The DFT code's search for lower electronic states ran on each final structure, and included magnetic ones. HSE06, PBEsol and LDA repeated it as single points on r²SCAN's structures, at 300, 300 and 300 eV. The structures were scaled by 0.994 for PBEsol and 0.983 for LDA, which brings the pure host to that functional's own volume. HSE06 took the coarser mesh, and its energies add r²SCAN's change from that to the finer one. There is no spin–orbit coupling, and no vibration or temperature. Neighbours are listed out to 2.85 Å, or to 1.22 times the nearest one's distance if that is more.", "known_errors": "Against measured intrinsic, I2 and single Shockley faults in 20 semiconductors, the median error was 10% (6 mJ/m²) in r²SCAN, 11% in HSE06, 18% in PBEsol and 29% in LDA. r²SCAN missed by a factor of 1.7 to 4.6 in ZnO, where it was low, and in GaN, InN, BeO, ZnS and ZnSe, where it was high. Other stackings' energies weren't checked. Cells half as long again moved 14 faults' energies by 1.2 mJ/m² (0.5%) on average, and at most by 9 (2.5%). The effect of strain or of carriers hasn't been checked against measurements.", "fault_energy_mJ_per_m2": {"r2SCAN": 12.5, "HSE06": 4.9, "PBEsol": 13.0, "LDA": 16.5}, "agreement": "The methods agree on the sign. They span 11.6, or 99% of their mean size.", "at_the_fault_r2SCAN": {"energy_for_each_cell_of_the_plane_meV": 9.8, "area_of_that_cell_ang2": 12.58, "on_the_coarser_mesh_mJ_per_m2": 13.3, "expansion_along_the_normal_ang": 0.023, "layers_by_cubic_or_hexagonal_stacking": "cccccchhcccccc", "nearest_inequivalent_atoms": [{"element": "S", "height_ang": -3.51, "stacking": "cubic", "neighbours_ang": "4 Zn at 2.336", "bader_charge_e": -0.97}, {"element": "Zn", "height_ang": -2.73, "stacking": "hexagonal", "neighbours_ang": "4 S at 2.337", "bader_charge_e": 0.97}, {"element": "S", "height_ang": -0.39, "stacking": "hexagonal", "neighbours_ang": "4 Zn at 2.337", "bader_charge_e": -0.97}, {"element": "Zn", "height_ang": 0.39, "stacking": "hexagonal", "neighbours_ang": "4 S at 2.336", "bader_charge_e": 0.98}, {"element": "S", "height_ang": 2.73, "stacking": "hexagonal", "neighbours_ang": "4 Zn at 2.336", "bader_charge_e": -0.97}, {"element": "Zn", "height_ang": 3.51, "stacking": "cubic", "neighbours_ang": "4 S at 2.335", "bader_charge_e": 0.98}]}, "perfect_crystal_r2SCAN": {"space_group": "F-43m (216)", "unstrained_cell_to_which_the_indices_refer": {"a_ang": 5.39, "b_ang": 5.39, "c_ang": 5.39, "alpha": 90.0, "beta": 90.0, "gamma": 90.0}, "bulk_modulus_at_fixed_shape_and_sites_GPa": 79, "unstrained_gap_eV": 2.71, "atoms": [{"element": "S", "neighbours_ang": "4 Zn at 2.334", "bader_charge_e": -0.96}, {"element": "Zn", "neighbours_ang": "4 S at 2.334", "bader_charge_e": 0.97}]}, "structure_r2SCAN": {"space_group": "P3m1 (156)", "cell_ang": [[3.812, 0.0, 0.0], [1.906, 3.301, 0.0], [0.0, 0.0, 43.592]], "atoms_ang": ["Zn 0.000 0.000 -0.012", "S 0.000 0.000 2.322", "Zn 3.812 2.201 3.101", "S 3.812 2.201 5.435", "Zn 1.906 1.100 6.213", "S 1.906 1.100 8.547", "Zn 0.000 0.000 9.325", "S 0.000 0.000 11.659", "Zn 3.812 2.201 12.438", "S 3.812 2.201 14.772", "Zn 1.906 1.100 15.550", "S 1.906 1.100 17.884", "Zn 0.000 0.000 18.667", "S 0.000 0.000 21.005", "Zn 1.906 1.100 21.789", "S 1.906 1.100 24.127", "Zn 0.000 0.000 24.907", "S 0.000 0.000 27.240", "Zn 3.812 2.201 28.019", "S 3.812 2.201 30.353", "Zn 1.906 1.100 31.131", "S 1.906 1.100 33.465", "Zn 0.000 0.000 34.244", "S 0.000 0.000 36.578", "Zn 3.812 2.201 37.356", "S 3.812 2.201 39.690", "Zn 1.906 1.100 40.468", "S 1.906 1.100 42.802"]}, "run_times": ["r²SCAN relaxation of the perfect crystal, in the DFT code (2 atoms): 7 s on 8 vCPUs (AMD EPYC).", "r²SCAN relaxation of a fault, with single points of it and of the perfect crystal, in the DFT code (28 atoms): 498 s on 16 vCPUs (Intel Xeon).", "HSE06 single points on r²SCAN's structures, in the DFT code (28 atoms): 2,929 s on 16 vCPUs (Intel Xeon).", "PBEsol search for the perfect crystal's volume, in the DFT code (2 atoms): 4 s on 8 vCPUs (AMD EPYC).", "PBEsol single points on r²SCAN's structures, in the DFT code (28 atoms): 322 s on 16 vCPUs (Intel Xeon 6975P-C).", "LDA search for the perfect crystal's volume, in the DFT code (2 atoms): 4 s on 8 vCPUs (AMD EPYC).", "LDA single points on r²SCAN's structures, in the DFT code (28 atoms): 255 s on 16 vCPUs (AMD EPYC 9755)."]}